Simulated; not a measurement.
{"formula": "Ni4GeSi3", "space_group": "Pm", "property": "surface energy and work function", "of": {"face": "(1 0 -1)", "terminations": ["Ge, with Si at 0.62 Å beneath it as cut", "Si, with Si at 0.63 Å and Ni at 0.75 Å beneath it as cut"]}, "method": {"name": "r²SCAN on a slab", "program": "dft", "known_error": "In our r²SCAN tests, work functions were 0.2 eV too low on average and up to 0.7 (37 faces of 16 crystals), and five elements' mean surface energies within 21% of measurement; compounds' are untested."}, "notes": ["The slab has no spin, so any moment that Ni would take up at the face is left out.", "The surface stress is rough: in our test on one face of a metal, it went from 0.8 to 1.9 N/m with the mesh and the thickness.", "The slab's two sides differ, so its energy and stress are their means, and any pair of numbers is in the order of the terminations.", "The slab is bare and stoichiometric. A learned potential (PET-OMat) chose its cut and starting positions, from which r²SCAN relaxed it, with its middle held. A reconstruction may have been missed, and no other thickness was tried."], "values": {"mean_surface_energy_J_per_m2": 1.81, "work_function_eV": [4.98, 5.1], "mean_tensile_surface_stress_averaged_over_directions_N_per_m": 3.0, "outer_atoms_move_out_from_slab_middle_A": [{"Ge": 0.02}, {"Si": -0.08}]}, "structure": {"cell": {"a": 5.172, "b": 3.357, "c": 5.644, "beta": 90.07}, "sites": [["Ni", "1a", 0, 0, 0], ["Ni", "1a", 0.4943, 0, 0.8825], ["Ni", "1b", 0.0183, 0.5, 0.3692], ["Ni", "1b", 0.5029, 0.5, 0.4931], ["Ge", "1a", 0.8227, 0, 0.6017], ["Si", "1a", 0.3247, 0, 0.2672], ["Si", "1b", 0.1895, 0.5, 0.7735], ["Si", "1b", 0.6863, 0.5, 0.1059]], "relaxed_in": "r²SCAN", "starting_structure": "a calculated one from the Open Quantum Materials Database", "slab": {"atoms": 24, "thickness_A": 11.4, "surface_cell": {"a": 3.36, "b": 7.65, "gamma": 90.0}}}, "ground_state": {"method": "r²SCAN", "program": "dft", "energy_above_hull_meV_per_atom": 23, "magnetic_order": "none"}, "notes_on_the_results": {"notes": ["The cut breaks 15.6 Ni–Si (2.33 to 2.38 Å), 7.8 Ge–Si (2.71 Å), 7.8 Ni–Ge (2.36 Å) and 7.8 Ni–Ni (2.64 to 2.76 Å) bonds per nm², for the two new faces together.", "Another cut of this face gives 1.85 J/m², as the mean of its two sides."]}, "run_times": {"this_property": ["The learned potential PET-OMat, first guess at the structure, which DFT may not use (8 atoms): 11 s on 4 vCPUs (AMD EPYC).", "The learned potential PET-OMat, screening and relaxations of candidate slabs, 4 runs (at most 112 atoms): from 65 s (1 face) to 5.0 min (14 faces) on 16 vCPUs, summing to 8.6 min.", "r²SCAN relaxation in a fixed cell, 5 runs (cell with vacuum): from 34 s (24 atoms, 55 k-points, 4 steps) to 2.6 min (48 atoms, 42 k-points, 5 steps) on 16 vCPUs (AMD EPYC), summing to 7.5 min.", "r²SCAN single point, 10 runs: from 22 s (8 atoms, 2,312 k-points) to 4.2 min (48 atoms, 99 k-points, cell with vacuum) on 16 vCPUs (AMD EPYC), summing to 14 min.", "Together these used 8.0 vCPU-hours.", "These runs were for 5 cuts of its faces together."]}}